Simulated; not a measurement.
{"formula": "CaCo2(PO4)2", "space_group": "C2/c", "property": "electric field gradients and quadrupole couplings", "method": {"name": "r²SCAN+U (U = 2.3 eV on Co)", "program": "dft", "known_error": "In our tests on 74 crystals, none a known magnet or with a U, 83 quadrupole couplings lay typically 10% from the measured ones, but small ones can be far off, and in four salts with nearly degenerate d orbitals Fe's Mössbauer splittings were mostly 1.6 to 3 times too large."}, "notes": ["The gradients are for atoms at rest. Vzz is the tensor's principal value of largest size. A coupling is the size of eQVzz/h, for the isotope's tabulated quadrupole moment Q (Stone, IAEA, INDC(NDS)-0833, 2021). A site's number counts its element's sites in the structure's order.", "The gradients are those of the magnetic state, whose order, uneven filling of the orbitals or slight distortion can give a site a gradient or an asymmetry that the structure's symmetry forbids. Where it makes a site's atoms differ, the largest is given. An NQR line leaves out the hyperfine field of that order, which would split it.", "The remaining notes are on the crystal's structure and ground state.", "In our tests on oxides, the gap in r²SCAN with a U missed measured ones by 0.5 eV on average, and was about as often too wide as too narrow.", "r²SCAN+U can choose the wrong magnetic order, or give one to a crystal that really has none."], "caution": "Some of these results are doubtful; see the notes after them.", "values": {"sites": {"Ca": {"Vzz_1e21_V_per_m2": 1.47, "asymmetry": 0.99, "isotope": "43Ca", "quadrupole_coupling_size_MHz": 1.46, "highest_NQR_line_MHz": 0.279}, "Co1": {"Vzz_1e21_V_per_m2": -8.24, "asymmetry": 0.85, "Vzz_axis": "at 75° to its shortest bond (to O)", "isotope": "59Co", "quadrupole_coupling_size_MHz": 83.7, "highest_NQR_line_MHz": 16.5}, "Co2": {"Vzz_1e21_V_per_m2": 3.67, "asymmetry": 1.0, "isotope": "59Co", "quadrupole_coupling_size_MHz": 37.3, "highest_NQR_line_MHz": 7.13}, "Co3": {"Vzz_1e21_V_per_m2": 8.98, "asymmetry": 0.73, "Vzz_axis": "at 81° to its shortest bond (to O)", "isotope": "59Co", "quadrupole_coupling_size_MHz": 91.2, "highest_NQR_line_MHz": 18.4}, "P1": {"Vzz_1e21_V_per_m2": -1.05, "asymmetry": 0.43}, "P2": {"Vzz_1e21_V_per_m2": -1.79, "asymmetry": 0.73}, "O1": {"Vzz_1e21_V_per_m2": 8.77, "asymmetry": 0.53, "isotope": "17O", "quadrupole_coupling_size_MHz": 5.43, "highest_NQR_line_MHz": 1.55}, "O2": {"Vzz_1e21_V_per_m2": 8.94, "asymmetry": 0.29, "isotope": "17O", "quadrupole_coupling_size_MHz": 5.53, "highest_NQR_line_MHz": 1.63}, "O3": {"Vzz_1e21_V_per_m2": 8.25, "asymmetry": 0.63, "isotope": "17O", "quadrupole_coupling_size_MHz": 5.11, "highest_NQR_line_MHz": 1.44}, "O4": {"Vzz_1e21_V_per_m2": 9.36, "asymmetry": 0.13, "isotope": "17O", "quadrupole_coupling_size_MHz": 5.79, "highest_NQR_line_MHz": 1.73}, "O5": {"Vzz_1e21_V_per_m2": 8.42, "asymmetry": 0.87, "isotope": "17O", "quadrupole_coupling_size_MHz": 5.21, "highest_NQR_line_MHz": 1.41}, "O6": {"Vzz_1e21_V_per_m2": 8.32, "asymmetry": 0.21, "isotope": "17O", "quadrupole_coupling_size_MHz": 5.15, "highest_NQR_line_MHz": 1.53}, "O7": {"Vzz_1e21_V_per_m2": 8.96, "asymmetry": 0.52, "isotope": "17O", "quadrupole_coupling_size_MHz": 5.55, "highest_NQR_line_MHz": 1.59}, "O8": {"Vzz_1e21_V_per_m2": 8.26, "asymmetry": 0.42, "isotope": "17O", "quadrupole_coupling_size_MHz": 5.11, "highest_NQR_line_MHz": 1.48}}}, "structure": {"cell": {"a": 16.36, "b": 5.072, "c": 17.438, "beta": 119.32}, "sites": [["Ca", "8f", 0.1657, 0.1614, 0.1493], ["Co", "4c", 0.25, 0.25, 0], ["Co", "4e", 0, 0.0504, 0.25], ["Co", "8f", 0.0923, 0.1993, 0.4615], ["P", "8f", 0.0169, 0.2948, 0.6084], ["P", "8f", 0.2127, 0.2198, 0.3689], ["O", "8f", 0.0281, 0.403, 0.116], ["O", "8f", 0.0623, 0.1544, 0.6982], ["O", "8f", 0.0878, 0.2207, 0.9471], ["O", "8f", 0.0715, 0.1854, 0.564], ["O", "8f", 0.1104, 0.2286, 0.3512], ["O", "8f", 0.2217, 0.309, 0.2902], ["O", "8f", 0.229, 0.0869, 0.5537], ["O", "8f", 0.2467, 0.4413, 0.1012]], "relaxed_in": "r²SCAN+U (U = 2.3 eV on Co)", "starting_structure": "a calculated one from the Materials Project"}, "ground_state": {"method": "r²SCAN+U", "program": "dft", "energy_above_hull_meV_per_atom": 6, "magnetic_order": "ferrimagnetic", "kind_of_order_is_decided_in_this_method": false}, "notes_on_the_results": {"notes": ["By Löwdin's projections, Co1's d orbitals hold 7.20 electrons, and dxy + dx²−y² − (dxz + dyz)/2 − dz² is −0.29, with z along the axis of Vzz; Co2's d orbitals hold 7.21 electrons, and dxy + dx²−y² − (dxz + dyz)/2 − dz² is +0.03, with z along the axis of Vzz; Co3's d orbitals hold 7.21 electrons, and dxy + dx²−y² − (dxz + dyz)/2 − dz² is +0.09, with z along the axis of Vzz. These counts move charge from anions to cations, so they compare only between sites with like neighbours, and to about 0.03 electron. A positive imbalance makes Vzz more positive, but uneven p orbitals, which aren't counted, often outweigh it.", "Where the asymmetry is near 1, Vzz's sign and axis say little.", "The remaining notes are on the crystal's structure and ground state.", "The crystal's relaxation moved far from the starting structure.", "The crystal lies 6 meV per atom above another structure of this formula, one built by analogy with a form of CaZn₂P₂O₈, in space group P-1.", "The magnetic order is undecided, since the lowest states are too close to rank with confidence.", "The gap depends on the order: in r²SCAN+U and on the same k-points, another state, with opposed spins and no net moment, has a gap that is 0.10 eV wider.", "The electrons with a U may settle in several states, and this is the lowest that a search found in this cell."]}, "run_times": {"this_property": ["r²SCAN+U single point with electric field gradients (52 atoms, 100 k-points, spin-polarised): 3.0 min on 16 vCPUs (AMD EPYC).", "r²SCAN+U single point (52 atoms, 100 k-points, spin-polarised): 4.8 min on 16 vCPUs (AMD EPYC).", "Together these used 2.1 vCPU-hours."]}}